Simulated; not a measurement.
{"formula": "CaZnO2", "space_group": "P3_121", "property": "effective masses", "method": {"name": "r²SCAN without spin–orbit coupling or phonons, as the bare bands' conductivity masses, averaged over each edge's carriers at 300 K", "program": "The DFT code and BoltzTraP2 26.3.1", "known_error": "We have no test on bands as narrow as its holes', whose masses depend strongly on the functional, and whose real carriers often hop as small polarons, while in our tests the electrons' masses of 12 semiconductors were 8% off HSE06's."}, "notes": ["A carrier's mass is the harmonic mean over directions.", "The distance to the next band is the least at one k-point, among the states within 0.1 eV of the edge.", "The remaining notes are on the crystal's structure and ground state.", "The gap in r²SCAN is typically 20 to 30% too narrow, by our tests."], "caution": "The crystal's structure or ground state is in some doubt; see the notes after the results.", "structure": {"cell": {"a": 5.466, "c": 6.373}, "sites": [["Ca", "3a", 0.355, 0, "1/3"], ["Zn", "3b", 0.395, 0, "5/6"], ["O", "6c", 0.0662, 0.6669, 0.9332]], "relaxed_in": "r²SCAN", "starting_structure": "a calculated one from the Alexandria database"}, "values": {"electron_mass_mₑ": 0.41, "electron_masses_by_direction_mₑ": {"in the ab plane": 0.42, "along c": 0.39}, "electron_density_of_states_mass_mₑ": 0.4, "effective_density_of_conduction_states_at_300_K_per_cm3": 6.4e+18, "conduction_bottom_at": "Γ", "distance_to_the_next_conduction_band_eV": 2.92, "hole_mass_mₑ": 6.0, "hole_masses_by_direction_mₑ": {"in the ab plane": 6.1, "along c": 6.0}, "hole_density_of_states_mass_mₑ": 9.5, "effective_density_of_valence_states_at_300_K_per_cm3": 7.3e+20, "valence_top_at": "Γ", "distance_to_the_next_valence_band_eV": 0.0}, "ground_state": {"method": "r²SCAN", "program": "dft", "energy_above_hull_meV_per_atom": 92, "magnetic_order": "none"}, "notes_on_the_results": {"notes": ["The remaining notes are on the crystal's structure and ground state.", "Another structure of this formula, one built by analogy with a form of SrZnO₂, in space group Pnma, lies 58 meV per atom below the crystal."]}, "run_times": {"this_property": ["r²SCAN single point with band energies, 3 runs (12 atoms, 72 k-points): from 8 s (bands at 1 k-point) to 22 s (bands at 55 k-points) on 4 vCPUs (AMD EPYC), summing to 45 s.", "r²SCAN single point with band energies, 3 runs (12 atoms, 72 k-points): from 12 s (bands at 175 k-points) to 21 s (bands at 320 k-points) on 16 vCPUs (AMD EPYC), summing to 45 s.", "BoltzTraP2, band interpolation and Boltzmann transport (12 atoms, 6 bands, 257 irreducible k-points): 7 s on 4 vCPUs (AMD EPYC).", "Together these used 15 vCPU-minutes."]}}